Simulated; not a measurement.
{"formula": "Tl8HgO4", "space_group": "C2/m", "property": "optical response and colour of a metal", "method": {"name": "r²SCAN+rVV10", "program": "dft", "known_error": "In our tests on 21 metals, its reflectance near 633 nm missed the measured one by 4 percentage points in the median, but by 19 to 28 in copper, TiN and AuAl₂, and in an earlier test by 38 in VN."}, "notes": ["The spectrum is that of independent particles, without local fields or spin–orbit coupling. The free electrons' damping isn't calculated, but taken as 0.1 eV. The transitions between bands are smeared by 0.1 eV, and their lifetimes, which would smooth peaks and dips, are left out.", "A reflectance is a flat surface's at normal incidence, and the colour is that of its mirror reflection in daylight. They and ε are means over polarisations. The film is free-standing and has that mean ε, and the sunlight is AM1.5G. The sphere is far smaller than the wavelength, and a value for a range is a mean over photon energy."], "caution": "Some of these results are doubtful; see the notes after them.", "structure": {"cell": {"a": 12.113, "b": 7.036, "c": 9.944, "beta": 126.33}, "sites": [["Tl", "4i", 0.1766, 0, 0.6903], ["Tl", "4i", 0.3259, 0, 0.3087], ["Tl", "8j", 0.075, 0.2573, 0.314], ["Hg", "2a", 0, 0, 0], ["O", "4h", 0, 0.2437, 0.5], ["O", "4i", 0.2405, 0, 0.4868]], "relaxed_in": "r²SCAN+rVV10", "starting_structure": "a calculated one from the Alexandria database"}, "values": {"unscreened_plasma_energy_of_free_electrons_eV": null, "polarisation_of_plasmon_and_onset": "none, as they are those of the mean ε", "lowest_plasmon_eV": null, "interband_onset_eV": 0.64, "reflectance_percent": {"450 nm": 32, "550 nm": 31, "633 nm": 33, "650 nm": 33}, "permittivity_at_633_nm": {"ε1": 8.3, "ε2": 7.8}, "interband_ε2": {"0.5 eV": 0.06, "0.75 eV": 2.7, "1 eV": 5.3, "1.25 eV": 6.9, "1.5 eV": 7.6, "2 eV": 7.8, "3 eV": 7.9, "5 eV": 6.5}, "colour_CIELAB": {"L*": 63, "a*": 1, "b*": 0, "C*": 1}, "sunlight_absorbed_by_an_opaque_piece_percent": 67, "daylight_through_a_10_nm_film_percent": 47, "width_of_hyperbolic_range_eV": 0.0, "absorption_of_a_small_sphere_in_water_um2_per_um3": {"400 to 700 nm": 13, "700 to 1350 nm": 3.8}, "mean_interband_ε2_from_800_to_2500_nm": 4.8}, "ground_state": {"method": "r²SCAN+rVV10", "program": "dft", "energy_above_hull_meV_per_atom": 58, "magnetic_order": "none"}, "notes_on_the_results": {"notes": ["In this method it is a semimetal, whose few free carriers depend on how the Fermi level is smeared. Their plasma energy comes out about 0.1 eV, which is too rough to count as a value, and the plasmon gets none either.", "Up to 8 eV, the mean ε₂ of the transitions between bands has local peaks of 8.4 at 2.6 eV and 8.7 at 4.5 eV. It first reaches 1 at 0.64 eV.", "At 633 nm, depending on the polarisation, the reflectance runs from 32 to 35%, a contrast of 3 points.", "The absorption of a small sphere of it in water has no strong, clear peak between 0.5 and 5 eV, but rises to 63 μm² per μm³ by 5 eV. The sphere's plasmon needs ε₁ near −3.5 and a small ε₂.", "From 6.30 eV to 7.14 eV, ε₁ is negative for one polarisation and positive for another, and that is the widest of several such stretches. But to count as hyperbolic it has to be larger in size than ε₂ in both, and no such range is 0.05 eV wide. Within that stretch it comes nearest at 6.43 eV, where ε is −0.19 + 3.3i perpendicular to the ab plane and 0.22 + 3.6i along b.", "The remaining notes are on the crystal's structure and ground state.", "The ground state's bands, in r²SCAN+rVV10, touch or overlap only slightly, and that functional can close a real gap."]}, "run_times": {"this_property": ["r²SCAN+rVV10 single point with independent-particle optics (13 atoms, 100 k-points, 168 bands, k·p interpolation between the k-points): 89 s on 16 vCPUs (Intel Xeon)."]}}